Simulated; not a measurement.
{"formula": "CaNb3O6", "space_group": "Immm", "property": "phonon spectrum", "method": {"name": "harmonic phonons by finite displacements in r²SCAN", "program": "The DFT code for the forces and phonopy 4.13 for the interpolation, with our own scripts for the force constants and sums", "known_error": "In our tests of r²SCAN on magnetic insulators, mostly with a U, the highest optical frequency at Γ, without any longitudinal shift, was typically 1% from the measured one and at worst 35% (17 crystals), and the entropy, which lacks the spins' part, up to 22% too low (4)."}, "notes": ["The force constants are from frozen waves at 6 distinct wavevectors, on a superlattice that is at least 13 Å across.", "The k-mesh stands for a supercell 37 Å across, and not the 48 or more that we aim at in a metal, to keep within our limits on one calculation's memory and time.", "Its magnetic state has less symmetry than its space group, as has any distortion that comes with it, which can split modes, and where it makes two kinds of one named point, the softer is listed.", "The sums over the modes are given whether or not the crystal survives to each temperature, and leave out anharmonicity, thermal expansion and the spins' part.", "An instability between the calculated wavevectors could be missed, as could a weak one to a uniform strain.", "The Debye temperature is that of a Debye spectrum with the same mean frequency, and can lie far from the usual one, which rests on the sound waves.", "The dispersion's lines are in the reciprocal axes of the conventional cell, and run from Γ up to the wave that doubles the primitive cell. A point with * is interpolated, which is least sure for the lowest branches, and can make a real mode imaginary. The moments make some equivalent directions unlike. Each line is only one of those, and its indices don't say which. Without the LO–TO splitting, its longitudinal modes may be too low at ζ = 0, and any interpolated point is less sure.", "Wavevectors q are in the reciprocal axes of the conventional cell.", "The remaining notes are on the crystal's structure and ground state.", "r²SCAN can choose the wrong magnetic order, or give one to a crystal that really has none."], "caution": "Some of these results are doubtful; see the notes after them.", "structure": {"cell": {"a": 6.707, "b": 7.074, "c": 10.277}, "sites": [["Ca", "4e", 0.2474, 0, 0], ["Nb", "4f", 0.3071, 0.5, 0], ["Nb", "8l", 0, 0.2242, 0.2766], ["O", "4i", 0, 0, 0.158], ["O", "4j", 0.5, 0, 0.1594], ["O", "16o", 0.2288, 0.3025, 0.1342]], "relaxed_in": "r²SCAN", "starting_structure": "a calculated one from the Open Quantum Materials Database"}, "values": {"has_imaginary_modes": false, "highest_frequency_cm-1": 668, "optical_frequencies_at_gamma_cm-1": [123, 124, 130, 155, 157, 158, 158, 159, 163, 184, 188, 188, 210, 239, 240, 254, 261, 261, 264, 266, 279, 284, 287, 298, 301, 320, 324, 334, 343, 358, 364, 371, 371, 394, 419, 425, 435, 445, 462, 469, 479, 479, 484, 489, 494, 516, 519, 532, 559, 568, 590, 613, 616, 626, 626, 636, 666], "frequencies_at_zone_boundary_cm-1": {"q = (1/2, 0, 1/2)": [87, 97, 122, 127, 135, 144, 145, 147, 171, 174, 178, 185, 196, 203, 205, 219, 230, 238, 239, 260, 263, 264, 273, 276, 278, 282, 285, 302, 318, 324, 325, 330, 347, 347, 369, 374, 381, 407, 413, 416, 446, 450, 452, 463, 470, 485, 507, 518, 518, 522, 555, 564, 565, 586, 608, 620, 630, 633, 651, 663], "q = (0, 0, 1)": [88, 92, 110, 129, 129, 130, 140, 161, 162, 165, 194, 205, 208, 213, 214, 220, 229, 232, 241, 244, 249, 253, 272, 275, 275, 284, 293, 302, 304, 306, 315, 317, 349, 363, 365, 369, 383, 396, 418, 423, 446, 458, 460, 465, 465, 476, 488, 515, 527, 546, 546, 550, 558, 593, 602, 629, 639, 642, 653, 664], "q = (0, 1/2, 1/2)": [92, 94, 105, 115, 136, 152, 157, 159, 166, 170, 175, 179, 180, 184, 213, 216, 230, 233, 236, 246, 253, 254, 271, 278, 282, 293, 303, 306, 321, 329, 331, 334, 357, 359, 366, 373, 389, 390, 415, 433, 446, 453, 461, 466, 494, 502, 513, 515, 532, 544, 549, 550, 574, 599, 613, 624, 629, 636, 657, 659], "q = (1/2, 1/2, 0)": [105, 117, 125, 134, 139, 141, 146, 151, 161, 173, 175, 192, 194, 201, 211, 212, 221, 243, 245, 251, 256, 256, 263, 279, 280, 288, 289, 299, 306, 312, 339, 345, 347, 348, 361, 362, 389, 397, 417, 419, 450, 463, 465, 470, 483, 497, 508, 508, 527, 540, 547, 553, 582, 601, 603, 633, 634, 636, 644, 657]}, "dispersion_cm-1": {"(ζ, 0, 0)": {"ζ = 0": [0, 0, 0, 123, 124, 130, 155, 157, 158, 158, 159, 163, 184, 188, 188, 210, 239, 240, 254, 261, 261, 264, 266, 279, 283, 287, 299, 301, 320, 324, 334, 343, 358, 364, 371, 371, 394, 419, 425, 435, 445, 462, 469, 479, 479, 484, 489, 494, 516, 519, 532, 559, 568, 590, 613, 616, 626, 627, 636, 666], "ζ = 1/2*": [94, 94, 122, 127, 127, 134, 140, 152, 176, 176, 176, 182, 193, 199, 216, 220, 237, 243, 247, 250, 252, 260, 270, 272, 276, 280, 292, 308, 320, 324, 325, 333, 335, 349, 363, 375, 377, 406, 425, 427, 440, 453, 459, 467, 470, 487, 494, 498, 528, 529, 548, 557, 572, 598, 600, 624, 629, 639, 642, 665], "ζ = 1": [88, 92, 110, 129, 129, 130, 140, 161, 162, 165, 194, 205, 208, 213, 214, 220, 229, 232, 241, 244, 249, 253, 272, 275, 275, 284, 293, 302, 304, 306, 315, 317, 349, 363, 365, 369, 383, 396, 418, 423, 446, 458, 460, 465, 465, 476, 488, 515, 527, 546, 546, 550, 558, 593, 602, 629, 639, 642, 653, 664]}, "(0, ζ, 0)": {"ζ = 0": [0, 0, 0, 123, 124, 130, 155, 157, 158, 158, 159, 163, 184, 188, 188, 210, 239, 240, 254, 261, 261, 264, 266, 279, 283, 287, 299, 301, 320, 324, 334, 343, 358, 364, 371, 371, 394, 419, 425, 435, 445, 462, 469, 479, 479, 484, 489, 494, 516, 519, 532, 559, 568, 590, 613, 616, 626, 627, 636, 666], "ζ = 1/2*": [78, 93, 107, 132, 141, 149, 149, 153, 162, 169, 170, 179, 188, 190, 212, 213, 222, 234, 238, 248, 255, 262, 269, 281, 286, 288, 288, 304, 322, 324, 338, 351, 353, 356, 361, 366, 381, 393, 419, 444, 453, 458, 470, 473, 479, 497, 507, 515, 533, 535, 544, 562, 571, 600, 614, 619, 638, 641, 649, 662], "ζ = 1": [88, 92, 110, 129, 129, 130, 140, 161, 162, 165, 194, 205, 208, 213, 214, 220, 229, 232, 241, 244, 249, 253, 272, 275, 275, 284, 293, 302, 304, 306, 315, 317, 349, 363, 365, 369, 383, 396, 418, 423, 446, 458, 460, 465, 465, 476, 488, 515, 527, 546, 546, 550, 558, 593, 602, 629, 639, 642, 653, 664]}, "(0, 0, ζ)": {"ζ = 0": [0, 0, 0, 123, 124, 130, 155, 157, 158, 158, 159, 163, 184, 188, 188, 210, 239, 240, 254, 261, 261, 264, 266, 279, 283, 287, 299, 301, 320, 324, 334, 343, 358, 364, 371, 371, 394, 419, 425, 435, 445, 462, 469, 479, 479, 484, 489, 494, 516, 519, 532, 559, 568, 590, 613, 616, 626, 627, 636, 666], "ζ = 1/2*": [60, 62, 114, 123, 128, 131, 148, 151, 159, 161, 162, 179, 189, 195, 207, 215, 230, 243, 251, 253, 262, 268, 269, 278, 280, 285, 288, 300, 320, 322, 329, 333, 353, 359, 367, 370, 384, 407, 422, 426, 436, 459, 468, 477, 477, 482, 484, 509, 513, 539, 539, 557, 573, 588, 599, 610, 632, 640, 647, 667], "ζ = 1": [88, 92, 110, 129, 129, 130, 140, 161, 162, 165, 194, 205, 208, 213, 214, 220, 229, 232, 241, 244, 249, 253, 272, 275, 275, 284, 293, 302, 304, 306, 315, 317, 349, 363, 365, 369, 383, 396, 418, 423, 446, 458, 460, 465, 465, 476, 488, 515, 527, 546, 546, 550, 558, 593, 602, 629, 639, 642, 653, 664]}}, "density_of_states": {"bin_width_cm-1": 40, "percent_of_modes": [0, 1, 3, 10, 9, 7, 11, 8, 8, 7, 4, 7, 7, 5, 4, 6, 4]}, "mean_frequency_cm-1": 350, "mean_frequency_by_element_cm-1": {"Ca": 214, "Nb": 230, "O": 433}, "debye_temperature_of_the_mean_frequency_K": 672, "widest_gap_cm-1": 0, "zero_point_energy_meV_per_atom": 65.1, "vibrational_free_energy_meV_per_atom": {"50 K": 65, "100 K": 64, "200 K": 56, "298 K": 41, "600 K": -42, "1000 K": -207}, "vibrational_entropy_J_per_K_mol_atoms": {"50 K": 0.7, "100 K": 3.6, "200 K": 11.3, "298 K": 18.2, "600 K": 33.4, "1000 K": 45.6}, "isochoric_heat_capacity_J_per_K_mol_atoms": {"50 K": 1.9, "100 K": 7.1, "200 K": 15.3, "298 K": 19.4, "600 K": 23.3, "1000 K": 24.3}, "isochoric_specific_heat_at_298_K_J_per_g_K": 0.467, "mean_on_site_force_constant_N_per_m": {"Ca": 124, "Nb": 364, "O": 195}, "rms_displacement_along_one_axis_at_298_K_Å": {"Ca": 0.081, "Nb": 0.056, "O": 0.073}, "rms_displacement_along_one_axis_at_0_K_Å": {"Ca": 0.048, "Nb": 0.031, "O": 0.054}, "rms_displacement_by_axis_at_298_K_Å": {"Ca": {"a": 0.067, "b": 0.099, "c": 0.073}, "Nb": {"a": 0.059, "b": 0.053, "c": 0.054}, "O": {"a": 0.074, "b": 0.072, "c": 0.071}}}, "ground_state": {"method": "r²SCAN", "program": "dft", "energy_above_hull_meV_per_atom": 12, "magnetic_order": "antiferromagnetic"}, "notes_on_the_results": {"notes": ["With so small a gap the electrons are smeared by 0.15 eV, as a metal's are, which can put some of them across it.", "The band gap in r²SCAN is too small for Born charges, so the LO–TO splitting is left out near Γ, and the top of each band of modes may be too low. So may the highest frequency, and any gap between the bands may be too wide or not be real.", "The zone's boundary is listed only where a wave doubles the cell. The softest mode there has 76% of its kinetic energy on Nb and 17% on O. Nb moves furthest.", "The spectrum has no gap wider than 6 cm⁻¹.", "The forces are those of its calculated antiferromagnetic order at 0 K.", "The remaining notes are on the crystal's structure and ground state.", "In r²SCAN, a gap as narrow as this crystal's is often half the real one, or less."]}, "run_times": {"this_property": ["r²SCAN single point, 145 runs (spin-polarised): from 40 s (40 atoms, 96 k-points) to 13 min (80 atoms, 48 k-points) on 16 vCPUs, summing to 8.4 h.", "phonopy, phonon spectrum and thermal properties from given force constants (20 atoms): 3 s on 4 vCPUs (AMD EPYC).", "phonopy, phonon density of states from given force constants (20 atoms): 2 s on 4 vCPUs (AMD EPYC).", "phonopy, phonon dispersion from given force constants (20 atoms): 1 s on 4 vCPUs (AMD EPYC).", "Together these used 135 vCPU-hours."]}}